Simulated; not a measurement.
{"formula": "MgZn2Cr3O8", "space_group": "R-3m", "property": "electric field gradients and quadrupole couplings", "method": {"name": "r²SCAN+U (U = 1 eV on Cr)", "program": "dft", "known_error": "In our tests on 74 crystals, none a known magnet or with a U, 83 quadrupole couplings lay typically 10% from the measured ones, but small ones can be far off, and in four salts with nearly degenerate d orbitals Fe's Mössbauer splittings were mostly 1.6 to 3 times too large."}, "notes": ["The gradients are for atoms at rest. Vzz is the tensor's principal value of largest size. A coupling is the size of eQVzz/h, for the isotope's tabulated quadrupole moment Q (Stone, IAEA, INDC(NDS)-0833, 2021). A site's number counts its element's sites in the structure's order.", "The gradients are those of the magnetic state, whose order, uneven filling of the orbitals or slight distortion can give a site a gradient or an asymmetry that the structure's symmetry forbids. Where it makes a site's atoms differ, the largest is given. An NQR line leaves out the hyperfine field of that order, which would split it.", "The remaining notes are on the crystal's structure and ground state.", "r²SCAN+U can choose the wrong magnetic order, or give one to a crystal that really has none."], "caution": "Some of these results are doubtful; see the notes after them.", "structure": {"cell": {"a": 5.89, "c": 14.355}, "sites": [["Mg", "3a", 0, 0, 0], ["Zn", "6c", 0, 0, 0.3793], ["Cr", "9d", 0.5, 0, 0.5], ["O", "6c", 0, 0, 0.2403], ["O", "18h", 0.1531, 0.8469, 0.0922]], "relaxed_in": "r²SCAN+U (U = 1 eV on Cr)", "starting_structure": "a guess, made by putting other elements into another crystal's structure, and relaxing or resizing it with learned potentials"}, "values": {"sites": {"Mg": {"Vzz_1e21_V_per_m2": -0.32, "asymmetry": 0.0, "isotope": "25Mg", "quadrupole_coupling_size_MHz": 1.55, "highest_NQR_line_MHz": 0.464}, "Zn": {"Vzz_1e21_V_per_m2": 0.68, "asymmetry": 0.0, "Vzz_axis": "along c (towards a neighbouring O)", "isotope": "67Zn", "quadrupole_coupling_size_MHz": 2.02, "highest_NQR_line_MHz": 0.606}, "Cr": {"Vzz_1e21_V_per_m2": -2.1, "asymmetry": 0.94, "isotope": "53Cr", "quadrupole_coupling_size_MHz": 7.62, "highest_NQR_line_MHz": 4.33}, "O1": {"Vzz_1e21_V_per_m2": 2.01, "asymmetry": 0.0, "isotope": "17O", "quadrupole_coupling_size_MHz": 1.25, "highest_NQR_line_MHz": 0.374}, "O2": {"Vzz_1e21_V_per_m2": -3.52, "asymmetry": 0.66, "isotope": "17O", "quadrupole_coupling_size_MHz": 2.18, "highest_NQR_line_MHz": 0.61}}}, "ground_state": {"method": "r²SCAN+U", "program": "dft", "energy_above_hull_meV_per_atom": 9, "magnetic_order": "ferromagnetic"}, "notes_on_the_results": {"notes": ["At Mg, Cr, O1 and O2, a coarser mesh of k-points may change the gradient by up to a quarter, or by 0.04 × 10²¹ V/m² where it is small.", "Where the asymmetry is near 1, Vzz's sign and axis say little.", "The remaining notes are on the crystal's structure and ground state.", "The electrons with a U may settle in several states, and this is the lowest that a search found in this cell.", "The crystal comes out as a metal with its U, which suits insulators: a U favours moments, and an order of charges or orbitals that would open a gap can be missed."]}, "run_times": {"this_property": ["r²SCAN+U single point with electric field gradients, 2 runs (14 atoms, spin-polarised): 18 s (676 k-points) and 35 s (11×11×11 k-mesh) on 16 vCPUs (AMD EPYC)."]}}